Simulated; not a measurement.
{"formula": "Ag2Mg3F8", "space_group": "C2/m", "property": "relaxed structure and formation energy", "method": {"name": "r²SCAN", "program": "dft", "known_error": "On oxides and halides in our tests, it missed measured formation enthalpies by 0.07 eV per atom and volumes by 1% on average. Its competing phases and elements may have used one too. Put on one zero, their energies agreed within 0.13 meV per atom in nine of ten, but about one magnetic run in fifty ended in another state."}, "notes": ["A learned potential took the relaxation's first steps, and DFT finished it. No distortion of lower symmetry was looked for, except any that an order of spins or orbitals brings, so the crystal may be unstable against one.", "The hull is built from a list of measured and predicted phases of these elements, in the same method. Most of those were relaxed by a learned potential and then loosely by DFT, which in a few left the potential's cell as it was.", "In our tests the cohesive energies of 22 transition metals missed by 0.4 eV per atom on average, and a compound carries its elements' errors in proportion.", "A label such as Mg1 counts that element's sites, in the structure's order.", "The formation energy is relative to fcc Ag, hcp Mg and F₂ molecules.", "Our list of phases has no other structure of this formula, so none was compared.", "r²SCAN puts Cu's and Ag's filled d levels too high, so such a compound's gap is typically 1 to 2 eV too narrow, and can close."], "caution": "Some of these results are doubtful; see the notes after them.", "structure": {"cell": {"a": 11.486, "b": 6.135, "c": 5.23, "beta": 71.46}, "sites": [["Ag", "4i", 0.2755, 0, 1.1605], ["Mg", "2a", 0, 0, 0], ["Mg", "4h", 0, 0.2594, 0.5], ["F", "4i", 0.0916, 0, 0.6008], ["F", "4i", 0.3984, 0, 0.4462], ["F", "8j", 0.0969, 0.2212, 0.1163]], "relaxed_in": "r²SCAN", "before_relaxation": {"source": "a calculated one from the Alexandria database", "space_group": "C2/m", "cell": {"a": 11.22, "b": 6.257, "c": 5.284, "beta": 90.71}, "sites": [["Ag", "4i", 0.2822, 0, 0.9975], ["Mg", "2a", 0, 0, 0], ["Mg", "4h", 0, 0.257, 0.5], ["F", "4i", 0.0908, 0, 0.6734], ["F", "4i", 0.4024, 0, 0.3695], ["F", "8j", 0.0956, 0.2203, 0.1833]]}}, "values": {"formation_energy_eV_per_atom": -2.956, "energy_above_hull_meV_per_atom": 64, "cohesive_energy_eV_per_atom": 4.33, "band_gap_eV": 3.0, "gap_is_direct": false, "least_direct_gap_eV": 3.06, "density_g_per_cm3": 4.19, "volume_Å3_per_atom": 13.44, "magnetic_order": "none", "dimensions_of_bonding": 3, "is_polar": false, "nearest_neighbours_Å": {"Mg–F": 1.96, "Ag–F": 2.36}, "neighbours": {"Ag": "6 F at 2.36 to 2.58 Å [AgF₆ trigonal prism]", "Mg1": "6 F (4 at 1.97 and 2 at 2.02 Å) [MgF₆ octahedron, angles 81 to 99°]", "Mg2": "6 F (2 at 1.96, 2 at 1.97 and 2 at 2.07 Å) [MgF₆ octahedron, angles 79 to 100°]", "F1": "3 Mg (1 at 2.02 and 2 at 2.07 Å) and 1 Ag at 2.58 Å", "F2": "2 Mg at 1.96 Å (98° apart) and 1 Ag at 2.36 Å", "F3": "2 Mg at 1.97 Å (102° apart) and 2 Ag at 2.41 and 2.53 Å"}, "shortest_distances_of_other_pairs_Å": {"Mg–Mg": 2.95, "Ag–Mg": 3.48, "Ag–Ag": 3.63}, "lowest_mixture_of_other_formulas": [{"formula": "AgMgF3", "space_group": "R-3c", "share_of_atoms": 0.769, "formation_energy_eV_per_atom": -2.775, "structure_is_from": "the Materials Project"}, {"formula": "MgF2", "space_group": "P4_2/mnm", "share_of_atoms": 0.231, "formation_energy_eV_per_atom": -3.835, "structure_is_from": "the Materials Project"}], "energy_above_that_mixture_meV_per_atom": 64}, "notes_on_the_results": {"notes": ["The crystal's relaxation moved far from the starting structure.", "Through its 6 F, Ag shares edges with 2 Ag and 3 Mg, and corners with 7 Mg. Through its 6 F, Mg1 shares edges with 2 Ag and 4 Mg, and corners with 6 Ag. Through its 6 F, Mg2 shares edges with 2 Ag and 4 Mg, and corners with 4 Ag.", "No moments survive from a start with parallel spins.", "The band gap is indirect, from the zone-boundary point k = (0, 0, 0.5) to Γ. The least direct gap lies at Γ. Here k is in the reciprocal axes of the conventional cell."]}, "run_times": {"relaxation_and_ground_state": ["The learned potential PET-MAD, first guess at the structure, which DFT may not use (13 atoms): 14 s on 4 vCPUs (AMD EPYC).", "r²SCAN single point (13 atoms, 50 k-points, spin-polarised): 12 s on 4 vCPUs (AMD EPYC).", "r²SCAN relaxation (13 atoms, 50 k-points, 10 steps): 18 s on 4 vCPUs (AMD EPYC).", "r²SCAN relaxation, 2 runs (13 atoms): 9 s (60 k-points, 4 steps) and 10 s (216 k-points, 2 steps) on 16 vCPUs (AMD EPYC).", "r²SCAN single point with band energies (13 atoms, 60 k-points, bands at 110 k-points): 5 s on 16 vCPUs (AMD EPYC).", "r²SCAN single point with band energies (13 atoms, 60 k-points, bands at 10 k-points): 9 s on 4 vCPUs (AMD EPYC).", "Together these used 9.9 vCPU-minutes."]}}